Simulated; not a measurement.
{"formula": "TlNdS2", "space_group": "R-3m", "property": "self-trapping of a carrier as a small polaron", "of": {"carrier": "hole"}, "method": {"name": "r²SCAN+rVV10 supercell at one k-point, searched from several distortions in PBEsol, with the carrier's self-interaction avoided by taking its energy from an orbital of the distorted, neutral cell and its forces from a run with a twentieth of it", "program": "VASP 6.6.1, with our DFT code for the permittivities", "known_error": "In 34 cases in oxides and halides, of which only three were free holes, it agreed with measurement on whether a carrier traps itself."}, "notes": ["The values leave out spin–orbit coupling.", "The remaining notes are on the crystal's structure and ground state.", "Nd is calculated as trivalent, with its 4f electrons held in the core, so their moment and levels are left out. Its PAW file is pslibrary's, regenerated with an added f projector that was set by agreement with VASP.", "The gap in r²SCAN+rVV10 is typically 20 to 30% too narrow, by our tests.", "The ground state's values with spin–orbit coupling are our DFT code's without it, plus the changes that VASP finds in r²SCAN, since our DFT code can't add it with our PAW files that hold 4f electrons in the core."], "values": {"trapping_energy_eV": 0.0}, "structure": {"cell": {"a": 4.145, "c": 22.288}, "sites": [["Tl", "3a", 0, 0, 0], ["Nd", "3b", 0, 0, 0.5], ["S", "6c", 0, 0, 0.2358]], "relaxed_in": "r²SCAN+rVV10", "starting_structure": "a calculated one from the Materials Project"}, "ground_state": {"method": "r²SCAN+rVV10", "program": "our DFT code", "energy_above_hull_meV_per_atom": 0, "magnetic_order_without_4f_moments": "none"}, "notes_on_the_results": {"notes": ["The supercell has 48 atoms, and its images lie 11.4 Å apart. In that cell, at one mean-value k-point, away from Γ, VASP relaxed three starting distortions with PBEsol, in which none bound the hole, and then the likeliest of them with r²SCAN+rVV10. In r²SCAN+rVV10, at that k-point, the undistorted cell's highest filled orbital is 74% on S and 24% on Tl, counting only what lies within spheres about the atoms.", "No self-trapped hole was found. From the likeliest starting structure it spread too far to count as localised in both functionals, even when the forces that it exerts on the atoms were artificially increased. So the trapping energy is given as 0. A large polaron, wider than the cell, isn't ruled out.", "A starting distortion around a single atom was calculated for S and Tl, and for no other element. The 4f shell of Nd is frozen, so the hole can't go into it here. If it does in the real crystal, it is trapped more deeply."]}, "run_times": {"this_property": ["Our DFT code, r²SCAN single point, 2 runs (4 atoms): 5 s (100 k-points) and 6 s (392 k-points) on 4 vCPUs (AMD EPYC).", "Our DFT code, r²SCAN single point with band energies, 2 runs (4 atoms, 100 k-points): 6 s (bands at 42 k-points) and 8 s (bands at 68 k-points) on 4 vCPUs (AMD EPYC).", "Our DFT code, r²SCAN DFPT Γ-point phonons, permittivity and Born charges with their ground state (4 atoms, 196 k-points, 256-point k-mesh for the field's response in a reduced basis, 1,920-point k-mesh for the sum of the electric susceptibility): 4.1 min on 4 vCPUs (AMD EPYC).", "pydefect, finite-size charge corrections: 2 s on 4 vCPUs (AMD EPYC)."]}}